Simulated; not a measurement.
{"material": "amorphous SiO₂/largely crystalline HfO₂ with an oxide layer of Sm, at 10.9×10¹⁴ cations/cm²", "family": "thinner and thicker dipole layers between amorphous silica and largely crystalline hafnia", "design": {"dopant": "Sm", "codopant": null, "share": 50, "cations": 12}, "added_cations_1e14_per_cm2": {"Sm": 10.88}, "method": "Learned potentials made this structure. NEP89 quenched the two films, and PET-MAD relaxed them, and then, with every mass set to 25 u, melted the middle of the stack at 5000 K, held it at 3200 K for 4.5 ps, cooled it to 1400 K in 9 ps and then to 100 K, and relaxed it. r²SCAN in our DFT code at 500 eV (PAW, Γ point, dipole correction) then relaxed it for up to 12 steps, towards 0.12 eV/Å. Atoms tagged 0 stayed where the potentials put them, and those tagged 2 moved as one body. The undoped stacks' and crystalline oxides' values were calculated beforehand in our DFT code, with the same PAW files. A threshold shift is the vacuum step of a blank, which is the same stack with a layer of HfO₂, less this stack's. The learned potential is poor for open 4f shells, so it melted Y in place of Sm, and only the DFT relaxation tells the two apart. There Sm is trivalent, with its 4f electrons held in the core, so their levels are left out of the gap. The blank's layer has as many cations as this one. What HSE06 adds to the blank is taken from a blank with eight. No cell was tested for whether bonds still join the silica to the hafnia.", "check_against_measurements": "At this dose the method failed its check. With La, Al and Y, mean shifts from the blank were 0.37 V off, where predicting no shift gives 0.29, though the three came out in the measured order. From the stack with no layer, which wasn't the check's zero, they were 0.20 V off. The measured values were interpolated or scaled from other doses, and the other elements and quantities are unchecked at this one. No measured shift was compared for Sm.", "limits": "There is no silicon channel, gate metal or fixed charge, and the layer was put at the interface by hand. The potentials have no explicit long-range electrostatics. PET-MAD's energies favour large dipoles more than r²SCAN's do, so it probably exaggerates differences between layers. The slab's free faces can set its gap. The melt's height is fixed by an assumed volume for each oxide, which the added thickness mostly repeats.", "note": "This is one small glass. Its step scatters from glass to glass by 0.6 to 1.2 V, depending on the layer, so only the mean of many is a prediction. A state's shares are as our DFT code divides it among the atoms, and another division would give other shares.", "caution": "Some of these results are doubtful; see the notes after them.", "zero_of_the_shifts": "The blank only adds HfO₂ to HfO₂, which should shift nothing, yet its vacuum step lies 0.41 ± 0.05 V from that of the stack with no layer, for an unknown cause. So the zero of these shifts is unsure by about that much, and those from the blank were mostly more negative than the measured ones.", "threshold_shift_of_all_cells_V": {"mean": -0.687, "standard_error": 0.083, "cells": 125, "mean_from_the_stack_with_no_layer": -0.275}, "r2SCAN": {"vacuum_step_hafnia_less_silica_eV": -1.437, "slab_gap_eV": 4.07, "highest_filled_state_shares": {"Si": 0.0, "O": 0.94, "Hf": 0.01, "Sm": 0.05}, "lowest_empty_state_shares": {"Si": 0.0, "O": 0.39, "Hf": 0.6, "Sm": 0.0}, "threshold_shift_V": -0.168, "largest_force_left_eV_per_angstrom": 0.279, "dopants": {"Sm": {"effective_coordination_number": 5.5, "oxygen_bond_angstrom": 2.34, "share_of_its_oxygens_on_Si": 0.43, "share_of_its_oxygens_on_Hf": 0.52}}, "Si_O_Si_bridges": 41, "oxygens_on_one_Si": 14, "O_O_bonds": 0}, "structure_from_the_learned_potentials": {"cell_angstrom": [10.5, 10.5, 31.0], "elements": "Si Si Si O Si O Si O O O O Si Si Si Si O O Si O Si Si O O Si O Si O O Si O O Si O Si O Si Si O Si Si Si O O O O O O O O Si O O O O Si O O O O O O O O O O O O O O O O O O Hf Hf O O O O O O O O O Hf O O O O O O O O Hf O O O Hf O Hf O O Hf O Hf Hf Hf O O O Hf O O Hf Hf O O Hf O O Hf Hf O O O Hf Hf O O Hf Hf O Hf O O O O Hf Hf O O Hf O O Sm O O Sm Sm O O O O Sm O O Sm Sm O O O Sm Sm Sm O O O O Sm Sm O O Sm O", "tags": "101111000111011101011101101001101000010001110000010101001001000001010111211112112111222122212111221211221122222222112222112121111211212112121221111111111111111111111111111111", "positions_angstrom": [[6.8, 9.483, 13.25], [4.583, 10.281, 6.377], [5.252, 7.855, 11.163], [7.388, 8.192, 17.724], [4.243, 5.361, 12.601], [8.604, 3.712, 10.31], [7.96, 3.932, 8.763], [3.571, 0.845, 5.619], [2.392, 4.998, 7.881], [1.823, 7.987, 12.288], [5.805, 7.03, 9.89], [9.584, 5.85, 14.672], [2.43, 1.911, 6.136], [2.036, 1.49, 11.232], [4.666, 3.033, 10.808], [2.74, 0.717, 9.961], [4.439, 0.126, 7.98], [2.408, 8.132, 10.742], [9.932, 1.533, 7.635], [1.911, 6.948, 13.624], [9.501, 2.395, 10.95], [6.356, 8.834, 11.804], [4.771, 2.489, 9.158], [10.129, 3.748, 16.671], [3.888, 8.842, 10.972], [3.667, 1.329, 8.781], [8.062, 10.443, 12.902], [2.744, 3.464, 5.708], [8.448, 7.494, 6.934], [10.304, 4.507, 15.218], [5.485, 10.072, 14.002], [3.612, 7.319, 6.664], [6.037, 2.648, 11.486], [7.721, 10.218, 6.195], [0.664, 5.128, 6.015], [2.115, 6.365, 8.712], [6.062, 6.389, 8.402], [0.294, 6.754, 13.897], [2.249, 4.91, 6.256], [8.604, 1.15, 8.489], [9.87, 1.815, 6.031], [2.926, 6.726, 10.08], [9.442, 7.807, 10.909], [1.144, 8.686, 9.882], [9.361, 3.34, 5.694], [0.924, 1.578, 5.566], [7.606, 2.42, 8.304], [9.434, 7.773, 8.212], [8.337, 8.736, 5.893], [10.301, 7.658, 9.582], [4.711, 6.505, 7.542], [4.427, 4.65, 11.13], [7.852, 10.403, 7.808], [9.072, 2.492, 12.498], [9.651, 4.77, 6.438], [9.295, 4.494, 8.01], [8.447, 5.598, 13.602], [6.132, 10.405, 5.85], [3.072, 6.178, 5.608], [2.594, 7.917, 14.703], [4.128, 8.732, 6.078], [7.008, 7.414, 7.628], [8.808, 6.131, 6.103], [6.715, 4.896, 8.392], [2.352, 7.602, 7.674], [9.101, 6.788, 15.954], [8.712, 0.802, 5.452], [1.82, 0.422, 12.413], [2.51, 1.845, 7.763], [9.003, 1.088, 10.062], [4.806, 6.884, 12.374], [0.648, 2.317, 10.87], [8.688, 1.561, 25.475], [3.386, 6.709, 21.273], [8.559, 10.208, 21.454], [3.326, 5.388, 19.26], [4.716, 10.407, 19.93], [8.657, 3.312, 23.52], [1.785, 3.173, 19.869], [9.729, 10.355, 19.86], [1.003, 8.547, 25.548], [4.88, 7.255, 19.661], [2.109, 5.047, 21.71], [4.839, 9.018, 17.447], [4.812, 5.049, 24.004], [8.691, 8.553, 25.484], [8.655, 10.3, 23.528], [9.854, 9.398, 17.526], [5.932, 3.302, 23.708], [3.442, 1.553, 25.486], [8.66, 6.811, 23.519], [4.671, 1.606, 21.886], [0.687, 6.805, 23.719], [3.177, 3.352, 21.392], [4.709, 5.068, 21.724], [9.557, 5.021, 21.622], [3.443, 8.544, 25.475], [7.401, 6.802, 25.101], [2.191, 1.572, 21.689], [10.067, 5.057, 24.006], [7.277, 6.067, 20.138], [7.631, 8.391, 14.177], [7.396, 3.307, 25.101], [3.408, 6.782, 23.526], [8.618, 6.945, 21.293], [3.398, 10.368, 21.446], [10.068, 8.552, 24.017], [3.402, 10.306, 23.53], [3.403, 3.293, 23.521], [3.441, 5.04, 25.481], [10.068, 1.554, 24.013], [1.001, 1.555, 25.543], [0.998, 5.055, 25.538], [7.399, 10.304, 25.109], [6.013, 8.936, 19.082], [10.027, 2.134, 16.275], [0.68, 3.304, 23.722], [2.152, 10.3, 25.118], [6.252, 8.55, 25.532], [0.681, 10.302, 23.735], [8.601, 3.103, 21.314], [5.543, 5.053, 19.718], [6.246, 5.053, 25.53], [1.791, 8.339, 17.786], [8.688, 5.061, 25.471], [8.528, 8.845, 16.088], [5.876, 1.654, 20.188], [4.469, 3.112, 19.693], [7.374, 1.367, 21.529], [2.151, 6.796, 25.111], [0.562, 8.675, 19.326], [1.714, 7.269, 20.334], [4.811, 1.554, 24.01], [9.802, 8.553, 21.89], [6.249, 1.56, 25.534], [9.596, 2.609, 19.664], [9.743, 6.969, 19.534], [4.819, 8.548, 24.008], [0.788, 1.384, 20.191], [5.927, 10.303, 23.724], [9.912, 1.515, 21.921], [2.152, 3.3, 25.109], [5.933, 6.799, 23.71], [1.084, 0.918, 18.227], [3.287, 9.743, 13.521], [3.286, 2.5, 11.555], [3.125, 0.158, 15.419], [1.287, 10.069, 16.452], [5.579, 4.095, 15.864], [2.705, 5.612, 13.16], [7.373, 8.696, 20.843], [1.728, 9.936, 20.443], [6.917, 3.496, 20.24], [8.76, 1.443, 14.47], [7.666, 0.204, 16.124], [0.847, 4.251, 17.637], [3.612, 7.017, 17.614], [9.562, 8.691, 12.852], [7.158, 2.872, 14.674], [4.696, 2.373, 16.815], [4.15, 8.522, 21.93], [7.26, 3.903, 12.772], [0.83, 5.19, 19.927], [8.983, 1.006, 18.015], [5.199, 4.654, 13.684], [6.95, 0.471, 18.89], [6.081, 5.26, 17.793], [8.718, 4.136, 17.346], [8.138, 6.102, 17.994], [5.206, 0.336, 16.203], [0.596, 6.263, 9.276], [10.082, 9.712, 14.855], [2.979, 3.509, 17.854], [3.675, 5.106, 16.528]]}, "structure_after_r2SCAN": {"cell_angstrom": [10.5, 10.5, 31.0], "elements": "Si Si Si O Si O Si O O O O Si Si Si Si O O Si O Si Si O O Si O Si O O Si O O Si O Si O Si Si O Si Si Si O O O O O O O O Si O O O O Si O O O O O O O O O O O O O O O O O O Hf Hf O O O O O O O O O Hf O O O O O O O O Hf O O O Hf O Hf O O Hf O Hf Hf Hf O O O Hf O O Hf Hf O O Hf O O Hf Hf O O O Hf Hf O O Hf Hf O Hf O O O O Hf Hf O O Hf O O Sm O O Sm Sm O O O O Sm O O Sm Sm O O O Sm Sm Sm O O O O Sm Sm O O Sm O", "tags": "101111000111011101011101101001101000010001110000010101001001000001010111211112112111222122212111221211221122222222112222112121111211212112121221111111111111111111111111111111", "positions_angstrom": [[6.844, 9.319, 13.224], [4.583, 10.281, 6.377], [5.228, 7.838, 11.134], [7.407, 7.773, 17.634], [4.428, 5.31, 12.6], [8.627, 3.687, 10.297], [7.96, 3.932, 8.763], [3.571, 0.845, 5.619], [2.392, 4.998, 7.881], [1.835, 7.821, 12.342], [5.781, 7.012, 9.875], [9.764, 5.548, 14.617], [2.43, 1.911, 6.136], [2.074, 1.557, 11.208], [4.733, 2.984, 10.793], [2.79, 0.714, 9.989], [4.439, 0.126, 7.98], [2.371, 8.028, 10.793], [9.932, 1.533, 7.635], [2.098, 6.793, 13.668], [9.602, 2.375, 10.855], [6.345, 8.807, 11.741], [4.771, 2.489, 9.158], [10.125, 3.336, 16.548], [3.836, 8.78, 10.964], [3.667, 1.329, 8.781], [8.211, 10.095, 12.86], [2.744, 3.464, 5.708], [8.448, 7.494, 6.934], [10.211, 4.069, 15.066], [5.59, 10.031, 13.954], [3.612, 7.319, 6.664], [6.045, 2.438, 11.477], [7.721, 10.218, 6.195], [0.664, 5.128, 6.015], [2.115, 6.365, 8.712], [6.062, 6.389, 8.402], [0.576, 6.405, 14.064], [2.249, 4.91, 6.256], [8.604, 1.15, 8.489], [9.87, 1.815, 6.031], [2.906, 6.648, 10.101], [9.305, 7.48, 10.807], [1.071, 8.583, 9.988], [9.361, 3.34, 5.694], [0.924, 1.578, 5.566], [7.606, 2.42, 8.304], [9.434, 7.773, 8.212], [8.337, 8.736, 5.893], [10.268, 7.55, 9.565], [4.711, 6.505, 7.542], [4.69, 4.619, 11.13], [7.852, 10.403, 7.808], [9.234, 2.398, 12.404], [9.651, 4.77, 6.438], [9.295, 4.494, 8.01], [8.774, 5.66, 13.354], [6.132, 10.405, 5.85], [3.072, 6.178, 5.608], [2.743, 7.804, 14.729], [4.128, 8.732, 6.078], [7.008, 7.414, 7.628], [8.808, 6.131, 6.103], [6.715, 4.896, 8.392], [2.352, 7.602, 7.674], [9.173, 6.411, 15.879], [8.712, 0.802, 5.452], [1.831, 0.556, 12.432], [2.51, 1.845, 7.763], [9.051, 1.065, 10.035], [4.849, 6.871, 12.368], [0.729, 2.376, 10.711], [8.731, 1.05, 25.394], [3.418, 6.207, 21.199], [8.634, 9.718, 21.385], [3.378, 4.868, 19.228], [4.76, 9.89, 19.872], [8.7, 2.801, 23.439], [1.872, 2.665, 19.799], [9.777, 9.931, 19.786], [1.046, 8.036, 25.467], [4.922, 6.747, 19.642], [2.17, 4.535, 21.667], [4.82, 8.492, 17.429], [4.855, 4.538, 23.923], [8.734, 8.042, 25.403], [8.698, 9.789, 23.447], [9.886, 8.992, 17.504], [5.975, 2.792, 23.627], [3.485, 1.043, 25.406], [8.704, 6.3, 23.438], [4.731, 1.096, 21.797], [0.73, 6.294, 23.638], [3.24, 2.852, 21.318], [4.766, 4.55, 21.659], [9.56, 4.538, 21.595], [3.486, 8.033, 25.394], [7.444, 6.291, 25.02], [2.242, 1.071, 21.637], [10.111, 4.546, 23.925], [7.29, 5.56, 20.129], [7.466, 8.132, 14.194], [7.439, 2.796, 25.02], [3.452, 6.272, 23.446], [8.624, 6.464, 21.248], [3.441, 9.864, 21.376], [10.111, 8.041, 23.936], [3.445, 9.795, 23.449], [3.446, 2.782, 23.44], [3.484, 4.529, 25.4], [10.111, 1.044, 23.932], [1.044, 1.044, 25.462], [1.041, 4.544, 25.458], [7.442, 9.793, 25.028], [6.011, 8.42, 19.03], [10.247, 1.738, 16.19], [0.723, 2.794, 23.641], [2.196, 9.79, 25.037], [6.295, 8.039, 25.451], [0.724, 9.791, 23.654], [8.625, 2.622, 21.243], [5.558, 4.549, 19.653], [6.29, 4.542, 25.449], [1.748, 7.794, 17.76], [8.731, 4.55, 25.39], [8.585, 8.502, 16.051], [5.9, 1.16, 20.055], [4.511, 2.612, 19.62], [7.427, 0.85, 21.347], [2.194, 6.286, 25.03], [0.572, 8.189, 19.298], [1.755, 6.796, 20.293], [4.854, 1.043, 23.929], [9.857, 8.063, 21.808], [6.292, 1.049, 25.452], [9.725, 2.274, 19.647], [9.739, 6.525, 19.51], [4.862, 8.037, 23.927], [0.865, 0.909, 20.133], [5.97, 9.793, 23.643], [9.939, 1.022, 21.847], [2.195, 2.79, 25.028], [5.976, 6.288, 23.629], [1.235, 0.551, 18.174], [3.357, 9.775, 13.462], [3.297, 2.601, 11.511], [3.219, 0.048, 15.454], [1.401, 9.566, 16.371], [5.732, 3.706, 15.829], [2.893, 5.479, 13.157], [7.428, 8.23, 20.747], [1.777, 9.458, 20.353], [6.98, 2.992, 20.095], [8.985, 1.163, 14.297], [7.825, -0.116, 16.031], [0.765, 3.94, 17.534], [3.621, 6.467, 17.534], [9.461, 8.014, 12.881], [7.33, 2.636, 14.491], [4.944, 1.96, 16.908], [4.192, 8.022, 21.859], [7.383, 3.805, 12.632], [0.822, 4.67, 19.862], [9.012, 0.699, 17.929], [5.403, 4.639, 13.679], [6.852, 0.013, 18.644], [6.062, 4.933, 17.747], [8.639, 3.555, 17.164], [8.208, 5.653, 17.937], [5.402, -0.096, 16.298], [0.595, 6.2, 9.223], [10.15, 9.209, 14.821], [2.943, 2.841, 17.699], [3.658, 4.518, 16.398]]}, "notes_on_the_results": {"known_limit": "Where our DFT code holds a lanthanide's 4f shell in the core, it uses pslibrary's PAW files with an added f projector. That projector was set by agreement with VASP, so a repeat in VASP isn't wholly independent. "}, "run_times": ["melt and quench of 2 cells with the learned potential PET-MAD, 64 runs (174 atoms): 2,109 to 6,602 s each on 4 vCPUs (AMD EPYC, Intel Xeon).", "r²SCAN relaxation in our DFT code, 126 runs (174 atoms): 210 to 1,578 s each on 16 vCPUs (AMD EPYC, Intel Xeon).", "HSE06 single point in our DFT code, 4 runs (174 atoms): 785 to 1,140 s each on 16 vCPUs (AMD EPYC, Intel Xeon)."]}